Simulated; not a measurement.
{"formula": "LuVO4", "space_group": "I4_1/a", "property": "refractive index and optical absorption", "method": {"name": "r²SCAN by independent particles, moved to HSE06's gap, without excitons, local fields, phonons or spin–orbit coupling", "program": "dft", "known_error": "In our tests on 54 crystals with direct gaps over 1.2 eV, it missed the refractive index measured below the gap by 3% on average, while Abbe numbers were about a quarter too high, and absorption near the edge was often only half the measured."}, "notes": ["r²SCAN puts lutetium's filled 4f level too high, so it may form the valence top here or mix into it, where a real crystal's doesn't.", "The onsets share the error of HSE06's gap. In our tests on 35 oxides of early transition metals to which it gave over 4 eV, HSE06's gap was always wider than the measured one, mostly an edge of absorption, by 1.0 eV on average.", "The remaining notes are on the crystal's structure and ground state.", "A real form can lie above another if it is made at high pressure or temperature. DFT can also misrank two forms, as r²SCAN puts rutile above anatase, and hcp Co above bcc.", "In our tests on thirteen oxides of pentavalent V, the gap in r²SCAN was from 13% narrower than the measured one to 30% wider, and more often wider."], "values": {"refractive_index_at_long_wavelengths": 2.22, "electronic_permittivity": 4.92, "refractive_index_at_589_nm": 2.29, "refractive_index_at_589_nm_by_polarisation": {"across c": 2.34, "along c": 2.19}, "birefringence_at_long_wavelengths": 0.135, "birefringence_at_589_nm": 0.151, "abbe_number": 24, "onset_of_direct_absorption_at_1_per_μm_eV": 4.4, "onset_above_band_gap_eV": 0.22, "onset_of_direct_absorption_at_10_per_μm_eV": 4.73, "direct_absorption_at_589_nm_per_μm": 0, "efficiency_of_an_ideal_solar_cell_0.5_μm_thick_by_direct_absorption_percent": 0.0}, "structure": {"origin_choice": 2, "cell": {"a": 4.97, "c": 10.991}, "sites": [["Lu", "4a", 0, 0.25, 0.125], ["V", "4b", 0, 0.25, 0.625], ["O", "16f", 0.1502, 0.006, 0.2938]], "relaxed_in": "r²SCAN", "starting_structure": "a calculated one from the Materials Project"}, "ground_state": {"method": "r²SCAN", "program": "dft", "energy_above_hull_meV_per_atom": 21, "magnetic_order": "none"}, "notes_on_the_results": {"notes": ["Every transition is moved up by 1.23 eV, which makes the least direct gap 4.18 eV, as in HSE06. That is also its band gap.", "The transition across r²SCAN's least direct gap, at Γ, is forbidden or nearly so: its Kane energy 2|p|²/m is under 0.01 eV. The first transition at that point whose mean Kane energy is 1 eV or more lies 0.68 eV higher.", "Some polarisation reaches 1 per μm at 4.35 eV, and at 4.56 eV all of them do, a spread of 0.21 eV. By axis, it is first reached at 4.35 eV across c and 4.56 eV along c.", "Up to 11 eV, the mean ε₂, smoothed, has peaks of 6.4 at 5.2 eV, 5.0 at 6.3 eV, 6.6 at 7.3 eV and 7.1 at 8.5 eV.", "The remaining notes are on the crystal's structure and ground state.", "The crystal's relaxation began in space group C2/c with 12 atoms in the primitive cell, and ended within 0.03 Å of the higher symmetry of space group I4_1/a.", "The crystal lies 21 meV per atom above another structure of this formula, a measured one (COD 9013518) in space group I4_1/amd."]}, "run_times": {"this_property": ["HSE06 single point with band energies (12 atoms, 75 k-points, bands at 2 k-points): 21 s on 16 vCPUs (AMD EPYC).", "r²SCAN single point with independent-particle optics, 2 runs (12 atoms, 128 k-points): 11 s (1 k-point for the optics, 39 empty bands) and 1.8 min (52 empty bands) on 4 vCPUs (AMD EPYC).", "Together these used 14 vCPU-minutes."]}}